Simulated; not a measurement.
{"formula": "C10H7NS", "space_group": "P-1", "property": "spin–orbit splittings at the band edges", "method": {"name": "r²SCAN with spin–orbit coupling", "program": "dft", "known_error": "In our tests on 11 semiconductors with no atom heavier than tellurium, r²SCAN's split-off energies were typically 5% under the measured ones (in Carrier and Wei, arXiv:cond-mat/0403409), while its gaps are usually too narrow, and its spin splittings have had only one test against measurement (Sakano et al., arXiv:1205.3005)."}, "notes": ["The bands, and so the gap, were made self-consistent with spin–orbit coupling, with no atom moved.", "The crystal has an inversion, which with time reversal keeps every level twofold, so no band's spins are split.", "Coordinates of k are in the reciprocal axes of the conventional cell.", "The remaining notes are on the crystal's structure and ground state.", "In a crystal of molecules, the gap in r²SCAN+rVV10 was typically 35 to 45% narrower than by G₀W₀ in our tests."], "structure": {"cell": {"a": 6.865, "b": 7.216, "c": 9.345, "alpha": 68.33, "beta": 71.74, "gamma": 85.12}, "sites": [["C", "2i", -0.0045, 0.176, 0.309], ["C", "2i", 0.0338, 0.7102, 0.0997], ["C", "2i", 0.0366, 0.2032, 0.1468], ["C", "2i", 0.1151, 0.7331, 0.9321], ["C", "2i", 0.1506, 0.6462, 0.2082], ["C", "2i", 0.1699, 0.2451, 0.854], ["C", "2i", 0.2009, 0.7883, 0.6071], ["C", "2i", 0.2984, 0.2539, 0.6911], ["C", "2i", 0.3122, 0.6992, 0.8451], ["C", "2i", 0.3536, 0.7276, 0.6835], ["H", "2i", 0.1147, 0.1329, 0.3673], ["H", "2i", 0.2347, 0.8028, 0.482], ["H", "2i", 0.2193, 0.3324, 0.6021], ["H", "2i", 0.3306, 0.1036, 0.6891], ["H", "2i", 0.4299, 0.6488, 0.9046], ["H", "2i", 0.4453, 0.3313, 0.6568], ["H", "2i", 0.5053, 0.6976, 0.6173], ["N", "2i", 0.2482, 0.5926, 0.2964], ["S", "2i", 0.2688, 0.1737, 0.0142]], "relaxed_in": "r²SCAN+rVV10", "starting_structure": "a measured one from the Crystallography Open Database"}, "values": {"r²SCAN_gap_without_the_coupling_eV": 3.35, "r²SCAN_gap_with_the_coupling_eV": 3.35, "valence_top_at": "near k = (0.08, 0.5, 0.42)", "conduction_bottom_at": "near k = (0.04, −0.21, 0)", "valence_spin_splitting_meV": 0, "valence_spin_splitting_coefficient_α_eV_Å": 0, "conduction_spin_splitting_meV": 0, "conduction_spin_splitting_coefficient_α_eV_Å": 0}, "ground_state": {"method": "r²SCAN+rVV10", "program": "dft", "energy_above_hull_meV_per_atom": 214, "magnetic_order": "none"}, "notes_on_the_results": {"notes": ["Without the coupling, neither edge is a threefold level that lies clear of the other bands, so no split-off energy is given."]}, "run_times": {"this_property": ["r²SCAN single point, 2 runs (38 atoms): 8 s (36 k-points) and 14 s (112 k-points) on 16 vCPUs (AMD EPYC).", "r²SCAN single point with band energies, 4 runs (38 atoms, 36 k-points): from 6 s (bands at 30 k-points) to 8 s (bands at 53 k-points) on 16 vCPUs (AMD EPYC), summing to 29 s.", "r²SCAN+SOC single point with band energies (38 atoms, 36 k-points, with a search for the band edges over many further k-points): 13 s on 16 vCPUs (AMD EPYC).", "Together these used 17 vCPU-minutes."]}}